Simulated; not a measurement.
{"formula": "Y8FeIn3", "space_group": "P6_3mc", "property": "magnetic ground state among collinear orders", "method": {"name": "r²SCAN", "program": "dft", "known_error": "On metals of V to Ni other than oxides and halides in our tests, it told rightly whether a magnet has a net moment or is an antiferromagnet in 82 of 96, made strong magnets' net moments 14% too large on average, and gave moments to 13 of 22 that have no magnetic order. Its competing phases and elements may have used any of our builds. Put on one zero, their energies agreed within 0.13 meV per atom in nine of ten, but about one magnetic run in fifty ended in another state."}, "notes": ["The moments are spins alone, and a site's is that within a sphere whose radius is about 0.4 of its atom's shortest bond.", "A label such as Y3 counts that element's sites, in the structure's order.", "Moments that are too large can reverse the polarisation's sign, as they do in iron.", "r²SCAN puts the magnetic metals Cr, Fe and Co too low in energy beside many of their compounds, so one that has been made can seem unstable, most of all where that element is among its competing phases.", "In our tests r²SCAN made most magnetic metals' net moments too large, a few by over half. A weak moment can be several times too large, and even a large one may not be real."], "caution": "Some of these results are doubtful; see the notes after them.", "structure": {"cell": {"a": 10.468, "c": 7.022}, "sites": [["Y", "2a", 0, 0, 0], ["Y", "2b", "1/3", "2/3", 0.107], ["Y", "6c", 0.1744, 0.8256, 0.7783], ["Y", "6c", 0.4666, 0.5334, 0.4859], ["Fe", "2b", "1/3", "2/3", 0.7243], ["In", "6c", 0.1638, 0.8362, 0.242]], "relaxed_in": "r²SCAN", "starting_structure": "a guess, made by putting other elements into another crystal's structure, and relaxing or resizing it with learned potentials"}, "values": {"magnetic_order": "ferromagnetic", "kind_of_order_is_decided_in_this_method": true, "net_moment_μB_per_formula_unit": 0.73, "magnetisation_T": 0.026, "site_moments_μB": {"Y3": -0.11, "Y4": -0.13, "Fe": 2.48}, "spin_polarisation_at_fermi_level_percent": -5, "list_of_orders": [{"order": "parallel spins", "energy_meV_per_magnetic_atom": 0}, {"order": "spins opposed in all of the Fe–Fe pairs at 6.99 Å", "energy_meV_per_magnetic_atom": 8.5}, {"order": "spins opposed in 1/3 of the Fe–Fe pairs at 6.99 Å", "energy_meV_per_magnetic_atom": 8.8}, {"order": "spins opposed in 2/3 of the Fe–Fe pairs at 6.99 Å", "energy_meV_per_magnetic_atom": 9.3}]}, "ground_state": {"method": "r²SCAN", "program": "dft", "energy_above_hull_meV_per_atom": 4}, "notes_on_the_results": {"notes": ["By their coarse meshes of k-points, the list's energies can be several meV off.", "The polarisation is averaged over about 0.1 eV, and is negative since it favours the minority spin.", "This is the lowest state found from six collinear starts. The list's distances and energies, per Fe, are from rougher runs with fewer k-points, on the structure relaxed from parallel spins. With the full k-points, and relaxed only where that promised a gain, the best other state lies 10.2 meV per Fe higher. The list leaves out further states, from +25 up."]}}